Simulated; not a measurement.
{"formula": "TmPdSn", "space_group": "Pnma", "property": "plasma frequency and Fermi velocity", "method": {"name": "r²SCAN", "program": "Our DFT code and BoltzTraP2 26.3.1", "known_error": "In our tests on 28 metals, its plasma frequencies missed the measured ones by 13% in the median and were mostly too high, most of all in the magnets Fe and FeSn, at 1.7 and 2.6 times the measured."}, "notes": ["BoltzTraP2 interpolated the bands from 2484 irreducible k-points. The sums over the Fermi surface are at 300 K, without spin–orbit coupling. The plasma frequency is Drude's, unscreened. All electrons are taken to have one mean free path λ, which isn't calculated. Correlations that make electrons heavier are left out.", "The remaining notes are on the crystal's structure and ground state.", "Tm is calculated as trivalent, with its 4f electrons held in the core, so their moment and levels are left out. Its PAW file is pslibrary's, regenerated with an added f projector that was set by agreement with VASP.", "The ground state's values with spin–orbit coupling are our DFT code's without it, plus the changes that VASP finds in r²SCAN, since our DFT code can't add it with our PAW files that hold 4f electrons in the core."], "structure": {"cell": {"a": 7.079, "b": 4.588, "c": 7.876}, "sites": [["Tm", "4c", 0.009, 0.25, 0.2084], ["Pd", "4c", 0.2956, 0.25, 0.9173], ["Sn", "4c", 0.1982, 0.25, 0.5885]], "relaxed_in": "r²SCAN", "starting_structure": "a calculated one from the Open Quantum Materials Database"}, "values": {"plasma_frequency_eV": 3.96, "rms_fermi_velocity_1e5_m_per_s": 5.77, "resistivity_times_mean_free_path_1e-16_ohm_m2": 18.9, "lowest_plasma_frequency_eV": 3.56, "highest_plasma_frequency_eV": 4.45, "resistivity_times_mean_free_path_along_best_axis_1e-16_ohm_m2": 14.8, "resistivity_times_mean_free_path_along_worst_axis_1e-16_ohm_m2": 26.8}, "ground_state": {"method": "r²SCAN", "program": "our DFT code", "energy_above_hull_meV_per_atom": 15, "magnetic_order_without_4f_moments": "none"}, "notes_on_the_results": {"notes": ["The plasma frequency is 4.45 eV along b, 3.82 along a and 3.56 along c, with a root mean square of 3.96. On their own k-mesh, these sums have 0.38 states per eV and atom at the Fermi level.", "The resistivity times λ is 14.8 × 10⁻¹⁶ Ω m² along b, 18.5 along a and 26.8 along c, with a harmonic mean of 18.9.", "The remaining notes are on the crystal's structure and ground state.", "The crystal lies 15 meV per atom above another structure of this formula, one from the Materials Project in space group P-62m."]}, "run_times": {"this_property": ["Our DFT code, r²SCAN single point with band energies, 10 runs (12 atoms, 200 k-points): from 13 s (bands at 63 k-points) to 53 s (bands at 1,242 k-points) on 16 vCPUs (AMD EPYC), summing to 5.0 min.", "BoltzTraP2, band interpolation and Boltzmann transport, 5 runs (12 atoms, 6 bands): from 4 s (63 irreducible k-points) to 47 s (2,484 irreducible k-points) on 4 vCPUs (AMD EPYC), summing to 72 s.", "Together these used 84 vCPU-minutes."]}}